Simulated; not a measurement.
{"material": "amorphous Mg₀.₉P₀.₁O₁.₁₅ on GaN", "family": "amorphous insulators on GaN and silicon carbide", "design": {"channel": "GaN", "host": "Mg", "guest": "P", "share": 0.1, "nitrogen": 0}, "what": "one cell of amorphous Mg₀.₉P₀.₁O₁.₁₅", "formula": "Mg54O69P6", "method": "Quenched from the melt with the learned potential PET-MAD, which also gave the vibrations, and relaxed with its cell in r²SCAN (our DFT code). The gap with vibrations is from one snapshot, so its difference from the gap at rest is noisy. A gap is at Γ. It passes over one filled level for every 20 anions, and up to as many empty ones that are spread over fewer than ten atoms. The optical permittivity is from r²SCAN in VASP.", "check_against_measurements": {"summary": "Barriers for holes were compared with 18 photoemission values from three groups, mostly of simple oxides on GaN. A change of insulator within one group's values was 0.63 eV off, against 1.03 eV for predicting no change, but among the metal oxides alone it was hardly better than predicting no change. Barriers for electrons failed the same check (1.6 eV off, no better than no change), and oxynitrides, the interface's own dipole and the other properties are unchecked.", "properties": {"barrier for holes": {"bar": "missed, with an error in a change of 0.63 eV, where 0.5 was allowed and predicting no change gives 1.03", "least_change_taken_as_resolved": "0.65 eV"}}, "failed": {"barrier for electrons": "an error in a change of 1.63 eV, against a bar of 0.50 and 1.60 for predicting no change"}}, "known_limit": "Against 12 measured cases on GaN and SiC, ten of this method's conduction edges were within about 0.8 eV, as often high as low. MgO's was about 3 eV too low, and that of an oxide of Al and Ti 1.5 eV too high. So a change in the barrier for electrons between insulators was no better than predicting none.", "caveats": ["By our own rule, a cell is partly crystallised if its cations' strongest Bragg peak is over half a perfect crystal's. Glassy ones have 0.15 to 0.4 of it, and some lie between.", "The hybrid's gaps of these glasses can miss those of real films by about 2 eV either way. Silica's is 9.9 eV against a measured 8.9 (Afanas'ev and Stesmans, 2000), and MgO's barriers on GaN are 2.3 eV for holes and 0.1 for electrons, against a measured 1.2 and 2.8 (Supardan and colleagues, 2019)."], "quench_ps": 14.4, "partly_crystallised": false, "density_g_cm3": 2.836, "optical_permittivity_zz": 2.712, "gap_ev": {"r2scan": 3.808, "hse06": 4.813, "dielectric_dependent_pbe0": 6.69, "dielectric_dependent_pbe0_with_vibrations": 6.556}, "cations": {"Mg": {"anions_around": 4.593, "median_bond_angstrom": 2.015}, "P": {"anions_around": 4.0, "median_bond_angstrom": 1.539}}, "largest_force_left_ev_angstrom": 0.015, "structure_from_learned_potential": {"lattice_angstrom": [[11.546, 0.0, 0.0], [0.0, 11.546, 0.0], [0.0, 0.0, 11.546]], "sites_fractional": [["O", 0.263, 0.9643, 0.9484], ["Mg", 0.7751, 0.2396, 0.3494], ["Mg", 0.9341, 0.0952, 0.0139], ["O", 0.0837, 0.5503, 0.9792], ["O", 0.016, 0.1489, 0.3457], ["Mg", 0.4889, 0.644, 0.0215], ["Mg", 0.9959, 0.9763, 0.2819], ["Mg", 0.2319, 0.9189, 0.5728], ["O", 0.9387, 0.7234, 0.4679], ["O", 0.4288, 0.8518, 0.0617], ["P", 0.3124, 0.675, 0.4869], ["Mg", 0.5782, 0.4481, 0.1514], ["P", 0.6638, 0.4546, 0.4356], ["O", 0.2452, 0.789, 0.4658], ["O", 0.489, 0.5956, 0.1837], ["O", 0.626, 0.4217, 0.5613], ["O", 0.7316, 0.0463, 0.7803], ["Mg", 0.2296, 0.4042, 0.5024], ["Mg", 0.3231, 0.5667, 0.2222], ["O", 0.9665, 0.6159, 0.7353], ["Mg", 0.4365, 0.9157, 0.8972], ["O", 0.62, 0.293, 0.777], ["O", 0.9611, 0.0859, 0.8437], ["O", 0.9285, 0.4009, 0.9641], ["O", 0.2327, 0.5214, 0.7634], ["Mg", 0.7411, 0.9251, 0.287], ["P", 0.3054, 0.3341, 0.2675], ["O", 0.8668, 0.9692, 0.3987], ["P", 0.0564, 0.4207, 0.9957], ["Mg", 0.9455, 0.3027, 0.5835], ["O", 0.1384, 0.3476, 0.9214], ["O", 0.5504, 0.0373, 0.9506], ["O", 0.3575, 0.0209, 0.5018], ["Mg", 0.3267, 0.148, 0.8585], ["P", 0.083, 0.1199, 0.4559], ["O", 0.9716, 0.6031, 0.2829], ["Mg", 0.1877, 0.8911, 0.8111], ["O", 0.6047, 0.9674, 0.5421], ["O", 0.3751, 0.3287, 0.8505], ["Mg", 0.3856, 0.5008, 0.8514], ["Mg", 0.5265, 0.9802, 0.3848], ["O", 0.6371, 0.727, 0.9999], ["Mg", 0.055, 0.647, 0.1271], ["Mg", 0.1925, 0.6266, 0.8798], ["O", 0.1236, 0.7727, 0.9102], ["O", 0.3544, 0.6718, 0.913], ["O", 0.4129, 0.6856, 0.5749], ["Mg", 0.4602, 0.9753, 0.6353], ["Mg", 0.2185, 0.3472, 0.7483], ["Mg", 0.9678, 0.9019, 0.5264], ["O", 0.2259, 0.9684, 0.2155], ["Mg", 0.6547, 0.1108, 0.0708], ["Mg", 0.8596, 0.7, 0.6225], ["Mg", 0.0714, 0.0955, 0.7228], ["O", 0.0402, 0.8047, 0.2971], ["Mg", 0.3772, 0.0181, 0.108], ["O", 0.5187, 0.5714, 0.7636], ["O", 0.6947, 0.6913, 0.649], ["Mg", 0.9605, 0.7215, 0.8862], ["O", 0.8602, 0.3277, 0.7279], ["O", 0.8336, 0.8409, 0.8896], ["O", 0.1078, 0.9877, 0.4474], ["O", 0.5855, 0.8417, 0.2977], ["Mg", 0.2993, 0.0854, 0.3352], ["O", 0.6307, 0.3626, 0.3446], ["Mg", 0.7486, 0.0564, 0.4927], ["O", 0.3441, 0.1705, 0.0262], ["Mg", 0.8789, 0.9548, 0.7761], ["Mg", 0.2118, 0.813, 0.2866], ["O", 0.0718, 0.1619, 0.0775], ["Mg", 0.3131, 0.1664, 0.5943], ["Mg", 0.6578, 0.6864, 0.8208], ["O", 0.5613, 0.8406, 0.7892], ["O", 0.5858, 0.2679, 0.1208], ["Mg", 0.8548, 0.4779, 0.2668], ["O", 0.347, 0.3897, 0.1514], ["O", 0.4455, 0.1229, 0.722], ["O", 0.7497, 0.5482, 0.8698], ["O", 0.7431, 0.4858, 0.1383], ["O", 0.5998, 0.5709, 0.4219], ["O", 0.2248, 0.5828, 0.5236], ["O", 0.8749, 0.3108, 0.2346], ["O", 0.6712, 0.1001, 0.3342], ["O", 0.0915, 0.9315, 0.6755], ["O", 0.1979, 0.1856, 0.4599], ["Mg", 0.273, 0.7903, 0.0259], ["Mg", 0.2065, 0.2572, 0.0587], ["O", 0.4002, 0.2797, 0.3396], ["Mg", 0.6164, 0.4494, 0.8523], ["Mg", 0.8266, 0.1914, 0.831], ["Mg", 0.8854, 0.4752, 0.8068], ["O", 0.3356, 0.8774, 0.7204], ["O", 0.0131, 0.1437, 0.5663], ["O", 0.2164, 0.2394, 0.2378], ["Mg", 0.1376, 0.0059, 0.0729], ["Mg", 0.8574, 0.8469, 0.0681], ["O", 0.8278, 0.7665, 0.2761], ["O", 0.9745, 0.9595, 0.112], ["O", 0.4479, 0.0619, 0.2564], ["O", 0.9124, 0.6888, 0.0488], ["O", 0.8474, 0.8733, 0.6351], ["P", 0.9388, 0.7237, 0.3337], ["O", 0.0813, 0.3978, 0.1242], ["Mg", 0.799, 0.3324, 0.0816], ["Mg", 0.5405, 0.2047, 0.2761], ["Mg", 0.4198, 0.7255, 0.7487], ["Mg", 0.4472, 0.3073, 0.0147], ["O", 0.7912, 0.1859, 0.9984], ["O", 0.0869, 0.3941, 0.5986], ["Mg", 0.5894, 0.1255, 0.8103], ["O", 0.7174, 0.946, 0.1057], ["Mg", 0.6791, 0.8634, 0.651], ["O", 0.2493, 0.4361, 0.3328], ["Mg", 0.5688, 0.5909, 0.5998], ["Mg", 0.4635, 0.3007, 0.7083], ["Mg", 0.5825, 0.8413, 0.1252], ["Mg", 0.1064, 0.5523, 0.6526], ["O", 0.5121, 0.4699, 0.9842], ["O", 0.2187, 0.6918, 0.1611], ["O", 0.2124, 0.172, 0.7368], ["O", 0.7958, 0.223, 0.5165], ["O", 0.3397, 0.3335, 0.6048], ["Mg", 0.0338, 0.2556, 0.2144], ["O", 0.3673, 0.6515, 0.3682], ["Mg", 0.7183, 0.3044, 0.6399], ["O", 0.7951, 0.4714, 0.4287], ["Mg", 0.5328, 0.6844, 0.3187], ["Mg", 0.7646, 0.6108, 0.0298], ["Mg", 0.68, 0.9191, 0.91]]}, "structure_after_r2scan": {"lattice_angstrom": [[11.759, 0.014, -0.122], [0.014, 11.362, 0.122], [-0.122, 0.122, 11.409]], "sites_fractional": [["O", 0.268, 0.9667, 0.9465], ["Mg", 0.7798, 0.2325, 0.3456], ["Mg", 0.9385, 0.1017, 0.015], ["O", 0.0717, 0.5555, 0.9574], ["O", 0.0154, 0.1592, 0.3437], ["Mg", 0.4878, 0.6489, 0.0229], ["Mg", 0.0018, 0.9789, 0.2833], ["Mg", 0.2286, 0.9209, 0.5726], ["O", 0.9472, 0.7249, 0.4762], ["O", 0.4286, 0.8414, 0.0664], ["P", 0.3105, 0.6763, 0.4837], ["Mg", 0.5821, 0.4479, 0.1524], ["P", 0.6635, 0.4539, 0.4353], ["O", 0.2432, 0.7922, 0.4662], ["O", 0.4879, 0.5915, 0.1848], ["O", 0.6231, 0.4173, 0.56], ["O", 0.7274, 0.0431, 0.7868], ["Mg", 0.222, 0.3997, 0.5021], ["Mg", 0.325, 0.5651, 0.2189], ["O", 0.9616, 0.6181, 0.7314], ["Mg", 0.4389, 0.9095, 0.8989], ["O", 0.617, 0.288, 0.7797], ["O", 0.9564, 0.0887, 0.8429], ["O", 0.9294, 0.3941, 0.9579], ["O", 0.2324, 0.5257, 0.7588], ["Mg", 0.751, 0.918, 0.2843], ["P", 0.3062, 0.3337, 0.2674], ["O", 0.8732, 0.9715, 0.3937], ["P", 0.0536, 0.4245, 0.9877], ["Mg", 0.9377, 0.3066, 0.5814], ["O", 0.1401, 0.3515, 0.9227], ["O", 0.5545, 0.0258, 0.9631], ["O", 0.3479, 0.0267, 0.5079], ["Mg", 0.3236, 0.1402, 0.8644], ["P", 0.0821, 0.1296, 0.4562], ["O", 0.9783, 0.5965, 0.2961], ["Mg", 0.1893, 0.8947, 0.8093], ["O", 0.601, 0.9724, 0.5408], ["O", 0.3729, 0.3282, 0.8536], ["Mg", 0.3863, 0.502, 0.8504], ["Mg", 0.5428, 0.9784, 0.3768], ["O", 0.6358, 0.7318, 0.9944], ["Mg", 0.0563, 0.6218, 0.1329], ["Mg", 0.1946, 0.6298, 0.876], ["O", 0.1258, 0.7764, 0.9099], ["O", 0.3543, 0.6721, 0.9108], ["O", 0.4131, 0.6845, 0.57], ["Mg", 0.4568, 0.9738, 0.6343], ["Mg", 0.2194, 0.3487, 0.7499], ["Mg", 0.9723, 0.9075, 0.5291], ["O", 0.2319, 0.9625, 0.2132], ["Mg", 0.6623, 0.1087, 0.0797], ["Mg", 0.8545, 0.7075, 0.6212], ["Mg", 0.0669, 0.0992, 0.7241], ["O", 0.0449, 0.804, 0.3015], ["Mg", 0.3788, 0.0126, 0.1123], ["O", 0.5181, 0.5698, 0.7608], ["O", 0.6934, 0.6946, 0.6474], ["Mg", 0.9673, 0.7136, 0.8906], ["O", 0.8517, 0.3284, 0.7243], ["O", 0.8382, 0.834, 0.8892], ["O", 0.1104, 0.9963, 0.4451], ["O", 0.5952, 0.8386, 0.2946], ["Mg", 0.301, 0.079, 0.3393], ["O", 0.6327, 0.3639, 0.3405], ["Mg", 0.7579, 0.0443, 0.4983], ["O", 0.3446, 0.1682, 0.0322], ["Mg", 0.8746, 0.956, 0.7769], ["Mg", 0.2119, 0.8042, 0.2838], ["O", 0.0751, 0.171, 0.0771], ["Mg", 0.3068, 0.1666, 0.6005], ["Mg", 0.6517, 0.6825, 0.8169], ["O", 0.5554, 0.8412, 0.7828], ["O", 0.5849, 0.2662, 0.1196], ["Mg", 0.8504, 0.4837, 0.2709], ["O", 0.3389, 0.3896, 0.1459], ["O", 0.4421, 0.1173, 0.7311], ["O", 0.7466, 0.5449, 0.8709], ["O", 0.7422, 0.4894, 0.1375], ["O", 0.6019, 0.5732, 0.42], ["O", 0.2257, 0.5816, 0.5186], ["O", 0.8775, 0.3162, 0.235], ["O", 0.6753, 0.095, 0.3221], ["O", 0.0884, 0.9329, 0.6734], ["O", 0.1919, 0.2, 0.4655], ["Mg", 0.2705, 0.7897, 0.0267], ["Mg", 0.213, 0.2615, 0.06], ["O", 0.4048, 0.2818, 0.3375], ["Mg", 0.6148, 0.4456, 0.855], ["Mg", 0.8203, 0.1922, 0.8331], ["Mg", 0.8784, 0.4774, 0.8006], ["O", 0.3303, 0.8739, 0.7184], ["O", 0.0098, 0.1468, 0.5648], ["O", 0.2183, 0.2374, 0.2408], ["Mg", 0.1421, 0.0113, 0.0729], ["Mg", 0.8712, 0.8448, 0.0707], ["O", 0.8362, 0.7606, 0.2804], ["O", 0.9827, 0.9622, 0.1117], ["O", 0.4474, 0.0597, 0.262], ["O", 0.9166, 0.6815, 0.0559], ["O", 0.8387, 0.8907, 0.6249], ["P", 0.9475, 0.7212, 0.3402], ["O", 0.0769, 0.4184, 0.122], ["Mg", 0.8031, 0.3387, 0.0793], ["Mg", 0.5407, 0.2048, 0.2755], ["Mg", 0.4159, 0.7236, 0.7437], ["Mg", 0.4463, 0.3067, 0.0172], ["O", 0.7926, 0.1874, 0.0034], ["O", 0.0808, 0.395, 0.5978], ["Mg", 0.5862, 0.1187, 0.8194], ["O", 0.7295, 0.9395, 0.105], ["Mg", 0.6743, 0.8683, 0.6546], ["O", 0.252, 0.4365, 0.3319], ["Mg", 0.5686, 0.5914, 0.5969], ["Mg", 0.4595, 0.2984, 0.7131], ["Mg", 0.5861, 0.8462, 0.1218], ["Mg", 0.1011, 0.5555, 0.6472], ["O", 0.5122, 0.471, 0.9844], ["O", 0.2139, 0.6836, 0.1563], ["O", 0.2091, 0.1693, 0.7423], ["O", 0.7916, 0.2159, 0.5161], ["O", 0.3361, 0.334, 0.6083], ["Mg", 0.0363, 0.2673, 0.2121], ["O", 0.3616, 0.6612, 0.3612], ["Mg", 0.7117, 0.2945, 0.6385], ["O", 0.7929, 0.4705, 0.4341], ["Mg", 0.5279, 0.6858, 0.3165], ["Mg", 0.7654, 0.6163, 0.0276], ["Mg", 0.6856, 0.9104, 0.9174]]}, "run_times": ["r²SCAN and HSE06 on the channel's crystal in our DFT code (4 atoms): 11 s on 16 vCPUs (Intel Xeon).", "melt, quench and vibrations of the glass with PET-MAD, 6 runs (129 atoms): 1,423 to 2,950 s each on 4 vCPUs (AMD EPYC, Intel Xeon).", "r²SCAN relaxation of the glass in our DFT code, 6 runs (129 atoms): 160 to 413 s each on 16 vCPUs (Intel Xeon).", "levels of the glass in our DFT code, once with HSE06 and twice with dielectric-dependent PBE0, 6 runs (129 atoms): 601 to 779 s each on 16 vCPUs (Intel Xeon).", "melt and quench of the insulator on the channel with PET-MAD, 10 runs (310 atoms): 1,066 to 3,032 s each on 16 vCPUs (AMD EPYC, Intel Xeon).", "r²SCAN relaxation of the stack in our DFT code, 10 runs (400 atoms): 438 to 1,544 s each on 16 vCPUs (Intel Xeon)."]}